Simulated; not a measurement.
{"formula": "TaAl", "space_group": "P2_1/m", "property": "relaxed structure and formation energy", "method": {"name": "r²SCAN", "program": "dft", "known_error": "On alloys and other crystals with few anions or none in our tests, it missed measured formation enthalpies by 0.05 eV per atom and volumes by 1.5% on average. Its competing phases and elements may have used any of our builds. Put on one zero, their energies agreed within 0.13 meV per atom in nine of ten, but about one magnetic run in fifty ended in another state."}, "notes": ["A learned potential took the relaxation's first steps, and DFT finished it. No distortion of lower symmetry was looked for, except any that an order of spins or orbitals brings, so the crystal may be unstable against one.", "The values with spin–orbit coupling rest on a further run, with no atom moved. All the others leave it out.", "The hull is built from a list of measured and predicted phases of these elements, in the same method. Most of those were relaxed by a learned potential and then loosely by DFT, which in a few left the potential's cell as it was.", "In our tests the cohesive energies of 22 transition metals missed by 0.4 eV per atom on average, and a compound carries its elements' errors in proportion.", "The states at the Fermi level are averaged over about 0.1 eV.", "The formation energy is relative to bcc Ta and fcc Al."], "caution": "Some of these results are doubtful; see the notes after them.", "structure": {"cell": {"a": 2.885, "b": 4.503, "c": 5.146, "beta": 97.8}, "sites": [["Ta", "2e", 0.0923, 0.25, 0.3473], ["Al", "2e", 0.4935, 0.25, 0.8521]], "relaxed_in": "r²SCAN", "before_relaxation": {"source": "a calculated one from the Alexandria database", "space_group": "P2_1/m", "cell": {"a": 2.895, "b": 4.552, "c": 5.143, "beta": 97.31}, "sites": [["Ta", "2e", 0.0886, 0.25, 0.3475], ["Al", "2e", 0.4957, 0.25, 0.8513]]}}, "values": {"formation_energy_eV_per_atom": -0.276, "energy_above_hull_meV_per_atom": 53, "cohesive_energy_eV_per_atom": 6.05, "band_gap_eV": 0.0, "states_at_fermi_level_per_eV_per_atom": 0.46, "unenhanced_sommerfeld_coefficient_mJ_per_K2_per_mol_of_atoms": 1.09, "density_g_per_cm3": 10.42, "volume_Å3_per_atom": 16.56, "magnetic_order": "none", "formation_energy_with_spin_orbit_eV_per_atom": -0.28, "band_gap_with_spin_orbit_eV": 0.0, "states_at_fermi_level_with_spin_orbit_per_eV_per_atom": 0.47, "dimensions_of_bonding": 3, "is_polar": false, "nearest_neighbours_Å": {"Ta–Al": 2.7}, "neighbours": {"Ta": "7 Al at 2.70 to 2.94 Å and 6 Ta (2 at 2.84, 2 at 2.89 and 2 at 3.47 Å) [1 more Al at 3.31 Å]", "Al": "7 Ta at 2.70 to 2.94 Å and 4 Al (2 at 2.72 and 2 at 2.89 Å)"}, "lowest_mixture_of_other_formulas": [{"formula": "Ta2Al", "space_group": "P4_2/mnm", "share_of_atoms": 0.6, "formation_energy_eV_per_atom": -0.302, "structure_is_from": "the Materials Project"}, {"formula": "TaAl3", "space_group": "I4/mmm", "share_of_atoms": 0.4, "formation_energy_eV_per_atom": -0.369, "structure_is_from": "the Materials Project"}], "energy_above_that_mixture_meV_per_atom": 53}, "measured": ["Measured on TaAl (phase not stated): band gap 0 eV (metallic, no gap).", "Measured on TaAl (phase not stated): formation enthalpy -0.416 eV/atom (298 K).", "Measured on TaAl (phase not stated): formation enthalpy -19.2 kcal/mol (298 K).", "Measured on TaAl (phase not stated): formation enthalpy -19.2 kcal/mol, or -0.416 eV/atom (298 K)."], "notes_on_the_results": {"notes": ["Another structure of this formula, one built by analogy with a form of VAl, in space group Cmmm, lies 2 meV per atom below the crystal, which counts as a tie, and has nearly the same volume.", "No lower state came from starting with parallel spins."]}, "run_times": {"relaxation_and_ground_state": ["The learned potential PET-MAD, first guess at the structure, which DFT may not use (4 atoms): 16 s on 4 vCPUs (Intel Xeon).", "r²SCAN single point, 4 runs (4 atoms): from 8 s (500 k-points, light settings) to 12 s (500 k-points, spin-polarised, light settings) on 4 vCPUs (Intel Xeon), summing to 41 s.", "r²SCAN relaxation (4 atoms, 528 k-points, 8 steps): 20 s on 4 vCPUs (Intel Xeon).", "r²SCAN relaxation (4 atoms, 3,240 k-points, 7 steps): 19 s on 16 vCPUs (Intel Xeon).", "r²SCAN single point with band energies (4 atoms, 660 k-points, bands at 892 k-points): 10 s on 16 vCPUs (Intel Xeon).", "r²SCAN single point with density of states (4 atoms, 2,304 k-points): 7 s on 16 vCPUs (AMD EPYC).", "r²SCAN+SOC single point with density of states (4 atoms, 2,304 k-points): 25 s on 16 vCPUs (Intel Xeon).", "Together these used 21 vCPU-minutes."]}}